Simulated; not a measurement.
{"film": "amorphous InGaZnO₄ (cooled at 270 K/ps)", "defect": "a proton", "series": "Protons in whole cells of amorphous In–Ga–Zn oxides, from film to film", "method": "Plane-wave PAW DFT in our DFT code, at the one k-point (¼, ¼, ¼) and at the film's own fixed lattice. r²SCAN found the structures, with the middle of a smooth cutoff at 330 eV in the searches and then at 540 eV. HSE06, DD-PBE0 and HISS are single points at those structures, at 510 eV. DD-PBE0 has 1/ε∞ = 0.279 of exact exchange, by the film's calculated ε∞, and HISS is a double range-separated hybrid. An even number of electrons was relaxed without spin, and then tested for a lower magnetic state in r²SCAN, but not in the hybrids. \"HSE06, relaxed\" has each structure converged again in HSE06. The search alone was at the k-point (½, ½, ½). A site is named by the metals about its O in the perfect film. The proton was relaxed from three starts on every O, and from more on the lower ones, with no anneal of the film. The hydride was relaxed in holes throughout the cell, and again about the lowest. A minimum or a hop wasn't kept if its atoms that move over 0.5 Å are 20 or more, and form a chain across the cell, and so join their own images. A glass can relax for good when it's disturbed. So at low or limiting minima the defect was undone and the film relaxed, and any gain of over 0.05 eV was added back there, and at each minimum that is nearer to that film than to the first. That test can miss a gain, so a low site may still owe some of its depth to one. It can also find a gain that a form hadn't taken, which puts that form too high. H⁻ was also searched at a few single sites of the same cell, at (¼, ¼, ¼) and with its hops. The lowest of those forms count too where, after tests for a chain and for a gain, they lie clearly under the others in r²SCAN or in a hybrid's single point. At −1, H was also searched throughout the cell as a hydroxyl beside two electrons that metals trap, mostly by drawing two metals together as the O between them made way. That search was at (¼, ¼, ¼), and passed over any form whose undoing left the glass itself lower. Each such form has its own correction for images. It had no hops, so how fast it arises is unknown. Hops between those minima were then tried in rounds, the likeliest to carry the flow first, by nudged elastic bands or from guessed saddles, and each saddle was converged and relaxed down both sides. It gets the lesser of their gains, and lies no lower than either. A converged elastic band also joins its own ends, at its top, and a low one that failed to was run longer, with twice the images. A band can step over a narrow saddle or a gain, or pass through a minimum or a hop that spans the cell, and so may join its ends too low. The search paired only minima whose O lie within 3.5 Å in the perfect film, and tried at most two hops between two O. But the film can shift two O together, so a last stage also allowed pairs whose O lie further apart, and any hop that was guessed to be low. It tried those that were likely to lower the way across, in up to six rounds. The long-range barrier is the top of the lowest way that was found from a site to its own periodic image, over the cell's lowest site, without the zero-point energy. The diffusivity D is that of one defect in equilibrium on the whole periodic network, as the mean of three axes. The search aims at the lowest way in any direction, so D is often that of one channel, which repeats from cell to cell. Rates are from harmonic transition-state theory with quantum modes and no thermal expansion, times Skodje and Truhlar's tunnelling factor for a parabolic barrier. A prefactor is one saddle's rate divided by exp(−barrier/kT), so it includes the zero-point energy, which the barrier leaves out. Every method's rate has r²SCAN's prefactor, in which any other mode within 15 cm⁻¹ of zero counts as 15. The modes are the whole cell's, at the search's settings. A site's share of the time includes its vibrations' free energy, and a rate from the lowest site counts only for that site's share. Only the sites and saddles that matter most were converged at 540 eV, and have their own hybrids and modes. The rest keep the search's energies, moved as those moved on average, though a hybrid can reorder them by a few tenths of an eV. A linear fit of ours, of the hybrids' energies to interatomic distances, then picked any further minima of charge +1 that a hybrid might put under the lowest, and up to three of those were converged too. One was passed over if it lay in another relaxed film, or if its own or a neighbour's undoing showed a gain in r²SCAN, or by that fit one of over half its depth in a hybrid. No value is the fit's. It also picked saddles to converge, where their assumed heights made a hybrid's way across seem too low or too high. A step's free energy is never taken as lower than that of either end. Where unconverged minima more than halved D in that way, the weightiest were converged too. A missed hop would make D too low, and a missed deeper site too high. A real film also has rarer and deeper sites than one cell, and other defects that trap, so fewer defects should move more slowly there. A formation energy has the Fermi level at the same method's conduction edge, with the atoms at rest, counts O from ½O₂ and H from ½H₂, and has Kumagai and Oba's correction for a charge's images, as the mean over the cell's converged structures at that charge. The level is the Fermi level at which the lowest forms that were found at the two charges tie, wherever they lie in the cell. It's counted from that edge, so one in the gap is negative. D at the edge is for the Fermi level at the conduction edge, if the proton freely becomes the cell's lowest hydride or, where that was searched, its lowest hydroxyl beside two trapped electrons, which are assumed not to move. It counts H's own three modes in each. A hydride can in fact hop, which may raise it by several decades where the (+1/−1) level is in the gap, while a lower form at −1 would lower it. In, Ga and Zn count as bonded to O within 2.65, 2.35 and 2.5 Å, and to H within 2.45, 2.2 and 2.25. A bond to O is broken or made if it passes that by 0.15 Å on both sides.", "film's_making": "The film is modelled by 8 cubic, periodic and stoichiometric cells of 168 atoms, with no surface and no hydrogen of their own. A learned potential cooled each from a melt, at 270 K/ps from 1,900 to 700 K, at no pressure. r²SCAN relaxed the cells to zero pressure, though a cube keeps a shear stress of about 1 GPa, and aged them: it put a vacancy (neutral, and +2) or a proton at each O, or a hydride beside each metal atom, relaxed, undid that and relaxed again, and kept any form that was over 0.04 eV lower with no O–O or metal–metal bond. A wider search can still find lower ones. A sputtered or ALD film isn't made so, and its structure may differ.", "known_errors": "In six cells of different compositions, r²SCAN's search went on with more starts at every O and about 70% more hops, but within its limits on which minima it pairs. That moved the barrier by at most 0.04 eV (3%), and D at 300 °C by at most 0.4 of a decade. An anneal by a learned potential, of 32 ps at up to 900 K, then led to a deeper site in two, by 0.12 and 0.18 eV (9 and 15% of the barrier, and about a decade in D), or in all six, by up to 0.5, if changes that span the cell count. In 14 cells the lowest site and the two weightiest saddles were converged again in a cell eight times as large, in r²SCAN at the lower cutoff and with no new search. The heights of 27 saddles moved by 0.12 eV (root mean square; 9% of the mean barrier), and by up to 0.3, while 1 didn't converge. None of those cells was of lowered density. Some of a site's depth in a hybrid may be a gain of the film's that r²SCAN lacks. The remaining tests were of single hops in such films. At the full cutoff and with opposite finite differences, 12 hops' r²SCAN prefactors moved by 0.08 of a decade (root mean square; 20%), but the harmonic approximation itself wasn't tested. At the same structures, 31 r²SCAN barriers differed in VASP by 0.05 eV (root mean square; 6%). Against the RPA at the same structures, 36 barriers of defects with H were on average 12% lower in r²SCAN, and 7 to 8% in HSE06 and DD-PBE0, while HISS's scattered by 12%. For 24 of bare vacancies, the root mean square difference was 5% in HSE06 and DD-PBE0, 10% in r²SCAN and 14% in HISS.", "lab_check": "For H⁺ in crystalline In₂O₃, HSE06's diffusivity at 450 °C was 6 times the measured one, within our bar of 30 times, but its activation energy was 44% (0.21 eV) too high, which misses our bar of 25%. In amorphous InGaZnO₄, HSE06's diffusivity (a geometric mean of eight cells) was off from four measured ones by a factor of 12 (from the logarithms' root mean square), within the bar of 30, being about 12 times too low at 100 °C and 19 times too high at 400. Its activation energy was 54% (0.44 eV) over the slope through those four, which misses the bar of 25%, and the other methods' were 46 to 68% over. The search was widened after the first comparison, in which HSE06 had a factor of 14 and 61%. The four are from one study, by way of a later paper's figure, of films rich in H whose ratio we took to be 1:1:1, and don't lie on one line: deuterium's slope up to 200 °C is 0.89 eV, and H's from 300 °C is 1.29. In crystalline ZnO, where we set no bar as measured slopes disagree, HSE06's diffusivity at 300 °C was about 85 times two measured ones, which traps may lower. Models of films' anneals and transistors' drift that were built on like calculations have missed their tests against measurements.", "cell": {"name": "cell 3", "atoms": "In24 Ga24 Zn24 O96", "side_Å": 13.01, "film's_density_g/cm³": 5.75, "defects_per_cm³": "5e+20"}, "search": "432 relaxations and 402 tried hops (42 of them in the last stage) gave 373 minima and 300 saddles that were kept. Of those, 5 sites and 14 tops were converged at 540 eV and kept, which in r²SCAN at 300 °C have 100% of the defect's time and 76% of the resistance. The main ones are given.", "lowest_sites": [{"site": "O 118 (InGaZn)", "hydrogen": [{"nearest_O_Å": 1.021, "next_O_Å": 1.56, "between_those_O_Å": 2.56, "nearest_O's_metals": "Ga at 1.87 Å (4 O), In at 2.14 Å (6 O)", "Bader_charge_e": 0.64}], "film's_change": {"furthest_move": "O by 0.81 Å", "move_over_0.5_Å": "2 O and 1 Zn", "bonds_broken": "1 In–O and 2 Zn–O", "bonds_made": "1 Zn–O"}, "over_the_lowest_eV": {"r²SCAN": 0.0, "HSE06": 0.0, "DD-PBE0": 0.0, "HISS": 0.0, "HSE06, relaxed": 0.0}, "share_of_the_defect's_time_in_r²SCAN": {"100 °C": "56%", "400 °C": "38%"}}, {"site": "O 118 (InGaZn)", "hydrogen": [{"nearest_O_Å": 1.019, "next_O_Å": 1.57, "between_those_O_Å": 2.57, "nearest_O's_metals": "Ga at 1.87 Å (4 O), In at 2.14 Å (6 O)", "Bader_charge_e": 0.64}], "film's_change": {"furthest_move": "O by 0.78 Å", "move_over_0.5_Å": "2 O and 2 Zn", "bonds_broken": "3 Zn–O", "bonds_made": "2 Zn–O"}, "over_the_lowest_eV": {"r²SCAN": 0.02, "HSE06": 0.04, "DD-PBE0": 0.04, "HISS": 0.07, "HSE06, relaxed": 0.04}, "share_of_the_defect's_time_in_r²SCAN": {"100 °C": "22%", "400 °C": "20%"}}], "lowest_way_across_in_r²SCAN": {"steps": 21, "sites": "O 155 (In3), O 110 (In2Ga), O 147 (InZn2), O 83 (InGaZn), O 146 (In2Ga), O 105 (In2GaZn), O 127 (Ga2Zn), O 88 (InGaZn), O 155 (In3)"}, "limiting_steps": [{"step": "the film rearranges about the defect", "top": "a saddle", "sites": ["In2GaZn"], "H_moves_Å": 0.62, "film's_change": {"furthest_move": "In by 1.31 Å", "move_over_0.5_Å": "1 In, 1 Zn and 2 O", "bonds_broken": "1 In–O and 2 Zn–O", "bonds_made": "2 In–O and 1 Zn–O"}, "hydrogen": [{"nearest_O_Å": 0.97, "next_O_Å": 2.13, "between_those_O_Å": 2.56, "nearest_O's_metals": "Zn at 2.07 Å (4 O), In at 2.12 Å (6 O), In at 2.32 Å (6 O)", "Bader_charge_e": 0.57}], "atoms_within_3.5_Å_of_the_moving_H_xyz": "H 0.00 0.00 0.00; O -0.90 -0.33 -0.16; O 1.07 -0.44 -1.79; Zn -1.55 0.34 1.70; In -1.14 0.40 -2.14; O 0.36 0.65 2.36; In 0.06 -2.25 -1.03; O 0.45 -2.41 1.23; O -1.51 2.28 1.39; Ga 2.87 -0.35 -1.24; In 2.49 1.05 1.87; O -2.14 2.13 -1.49; Ga 0.08 2.56 2.21; O -2.94 -0.95 1.58", "imaginary_wavenumber_cm⁻¹": 44, "over_the_lowest_site_eV": {"r²SCAN": 1.51, "HSE06": 1.57, "DD-PBE0": 1.58, "HISS": 1.67, "HSE06, relaxed": 1.57}, "prefactor_from_r²SCAN's_lowest_site_THz": {"100 °C": 12.0, "200 °C": 15.0, "300 °C": 17.0, "400 °C": 19.0}, "share_of_the_network's_resistance_in_r²SCAN": {"100 °C": "41%", "400 °C": "23%"}}, {"step": "the proton turns on its O", "top": "a saddle", "sites": ["InGaZn2"], "H_moves_Å": 1.94, "film's_change": {"furthest_move": "Zn by 1.12 Å", "move_over_0.5_Å": "1 Zn and 1 O", "bonds_broken": "2 Zn–O", "bonds_made": "1 Zn–O"}, "hydrogen": [{"nearest_O_Å": 0.962, "next_O_Å": 2.19, "between_those_O_Å": 2.88, "nearest_O's_metals": "Ga at 1.89 Å (4 O), In at 2.30 Å (6 O)", "Bader_charge_e": 0.52}], "atoms_within_3.5_Å_of_the_moving_H_xyz": "H 0.00 0.00 0.00; O -0.49 0.35 0.75; Zn 1.78 -0.74 -0.84; O 0.33 -2.09 -0.54; Ga -1.32 1.90 0.05; Zn -1.60 -1.78 -0.32; O -0.42 2.06 -1.54; In 1.17 0.30 2.34; O 2.24 -0.98 1.04; O 2.28 1.10 -1.04; Zn -0.86 0.48 -2.70; O -2.08 -0.76 -1.90; Zn 1.00 -2.60 1.45; O 0.02 -1.47 2.91; O 1.89 2.09 1.75; Ga 1.37 2.65 -1.55; O -3.05 1.46 0.38", "imaginary_wavenumber_cm⁻¹": 170, "over_the_lowest_site_eV": {"r²SCAN": 1.52, "HSE06": 1.6, "DD-PBE0": 1.62, "HISS": 1.7, "HSE06, relaxed": 1.61}, "prefactor_from_r²SCAN's_lowest_site_THz": {"100 °C": 14.0, "200 °C": 17.0, "300 °C": 19.0, "400 °C": 21.0}, "share_of_the_network's_resistance_in_r²SCAN": {"100 °C": "16%", "400 °C": "9%"}}, {"step": "the proton moves to another O, with its O–H bond whole at the top", "top": "a saddle", "sites": ["In2Ga2", "GaZn3"], "H_moves_Å": 1.49, "film's_change": {"furthest_move": "Zn by 0.71 Å", "move_over_0.5_Å": "1 Zn, 1 O and 1 Ga", "bonds_broken": "1 Ga–O"}, "hydrogen": [{"nearest_O_Å": 0.994, "next_O_Å": 1.65, "between_those_O_Å": 2.5, "nearest_O's_metals": "Ga at 2.03 Å (4 O), In at 2.12 Å (5 O), In at 2.33 Å (6 O)", "Bader_charge_e": 0.62}], "atoms_within_3.5_Å_of_the_moving_H_xyz": "H 0.00 0.00 0.00; O -0.60 -0.79 0.06; O 1.04 0.88 0.93; Zn 1.91 0.88 -0.85; Ga 0.55 -1.61 1.53; Zn -0.61 1.29 1.91; O 1.19 -0.30 -2.08; In -2.48 -0.07 -0.60; In 0.41 -2.09 -1.59; O 1.70 -2.20 0.27; O -2.18 1.59 0.75; O -1.77 0.68 -2.42; O -1.07 -2.62 1.82; O 1.44 -1.06 2.99", "imaginary_wavenumber_cm⁻¹": 96, "over_the_lowest_site_eV": {"r²SCAN": 1.49, "HSE06": 1.49, "DD-PBE0": 1.48, "HISS": 1.47, "HSE06, relaxed": 1.49}, "prefactor_from_r²SCAN's_lowest_site_THz": {"100 °C": 3.5, "200 °C": 4.4, "300 °C": 5.0, "400 °C": 5.4}, "share_of_the_network's_resistance_in_r²SCAN": {"100 °C": "15%", "400 °C": "9%"}}, {"step": "the proton moves to another O", "top": "a saddle", "sites": ["InGaZn", "In3"], "H_moves_Å": 1.58, "film's_change": {"furthest_move": "Zn by 0.74 Å", "move_over_0.5_Å": "1 Zn and 1 In", "bonds_broken": "1 In–O and 2 Zn–O", "bonds_made": "1 In–O and 1 Zn–O"}, "hydrogen": [{"nearest_O_Å": 1.151, "next_O_Å": 1.32, "between_those_O_Å": 2.42, "nearest_O's_metals": "In at 2.04 Å (4 O), In at 2.07 Å (6 O), In at 2.49 Å (6 O)", "Bader_charge_e": 0.62}], "atoms_within_3.5_Å_of_the_moving_H_xyz": "H 0.00 0.00 0.00; O -0.57 -0.51 0.86; O 0.30 0.29 -1.25; In -1.86 -0.92 -0.71; Ga 1.59 1.50 -0.74; O 1.95 1.13 1.01; In 0.51 -1.84 1.97; O -1.11 2.09 1.85; Zn -0.73 1.35 -2.61; O -2.44 0.99 -1.68; In -2.50 0.51 2.05; O 0.89 3.15 -0.31", "over_the_lowest_site_eV": {"r²SCAN": 1.58, "HSE06": 1.6, "DD-PBE0": 1.59, "HISS": 1.62, "HSE06, relaxed": 1.52}, "share_of_the_network's_resistance_in_r²SCAN": {"100 °C": "7%", "400 °C": "8%"}, "sets_the_barrier_in": ["r²SCAN"]}, {"step": "the proton moves to another O", "top": "a saddle", "sites": ["InZn2", "Ga2Zn"], "H_moves_Å": 2.31, "film's_change": {"furthest_move": "O by 0.37 Å"}, "hydrogen": [{"nearest_O_Å": 1.121, "next_O_Å": 1.4, "between_those_O_Å": 2.43, "nearest_O's_metals": "Ga at 1.91 Å (4 O), Ga at 1.91 Å (4 O), Zn at 2.16 Å (4 O)", "Bader_charge_e": 0.63}], "atoms_within_3.5_Å_of_the_moving_H_xyz": "H 0.00 0.00 0.00; O 1.05 0.35 -0.15; O -1.12 -0.68 -0.49; Zn -0.15 0.32 -1.94; Ga 2.13 -1.15 0.34; Zn -0.48 -2.47 -0.78; O 0.86 -2.42 0.64; O -1.35 1.72 -1.53; Ga 1.93 2.01 -0.51; In -2.85 0.36 -1.10", "imaginary_wavenumber_cm⁻¹": 671, "over_the_lowest_site_eV": {"r²SCAN": 1.56, "HSE06": 1.64, "DD-PBE0": 1.67, "HISS": 1.84, "HSE06, relaxed": 1.64}, "prefactor_from_r²SCAN's_lowest_site_THz": {"100 °C": 480.0, "200 °C": 260.0, "300 °C": 180.0, "400 °C": 140.0}, "share_of_the_network's_resistance_in_r²SCAN": {"100 °C": "1%", "400 °C": "3%"}, "sets_the_barrier_in": ["HSE06", "DD-PBE0", "HSE06, relaxed"]}, {"step": "the proton moves to another O", "top": "a saddle", "sites": ["GaZn2", "In2Zn2"], "H_moves_Å": 1.91, "film's_change": {"furthest_move": "Zn by 0.80 Å", "move_over_0.5_Å": "2 Zn and 1 O", "bonds_broken": "1 In–O and 1 Zn–O", "bonds_made": "2 Zn–O"}, "hydrogen": [{"nearest_O_Å": 1.18, "next_O_Å": 1.3, "between_those_O_Å": 2.48, "nearest_O's_metals": "Ga at 1.95 Å (5 O), Zn at 1.97 Å (4 O), Zn at 2.09 Å (4 O)", "Bader_charge_e": 0.58}], "atoms_within_3.5_Å_of_the_moving_H_xyz": "H 0.00 0.00 0.00; O -0.28 -1.11 -0.29; O 0.38 1.17 0.44; Zn -1.44 -0.83 1.27; Zn 0.92 1.19 -1.47; Zn 1.73 -1.63 -0.11; Zn 1.35 0.60 2.06; O -0.75 0.48 -2.40; O 2.33 -0.06 -1.14; O -0.77 0.46 2.56; Ga -1.16 -1.44 -2.00; O 1.94 -1.29 1.86; Zn -2.39 1.08 -1.49; In -1.08 2.39 1.55; O -3.05 -0.25 0.15; O -2.01 2.67 -0.47", "imaginary_wavenumber_cm⁻¹": 884, "over_the_lowest_site_eV": {"r²SCAN": 1.67, "HSE06": 1.69, "DD-PBE0": 1.69, "HISS": 1.74, "HSE06, relaxed": 1.69}, "prefactor_from_r²SCAN's_lowest_site_THz": {"100 °C": 150.0, "200 °C": 79.0, "300 °C": 55.0, "400 °C": 43.0}, "share_of_the_network's_resistance_in_r²SCAN": {"100 °C": "2%", "400 °C": "2%"}, "sets_the_barrier_in": ["HISS"]}], "long-range_barrier_eV": {"r²SCAN": 1.58, "HSE06": 1.64, "DD-PBE0": 1.67, "HISS": 1.74, "HSE06, relaxed": 1.64}, "its_range_across_methods": {"eV": 0.17, "percent_of_their_mean": 10}, "that_barrier_plus_the_lowest_site's_formation_energy_eV": {"r²SCAN": 0.04, "HSE06": 0.23, "DD-PBE0": 0.66, "HISS": 0.61, "HSE06, relaxed": 0.27}, "level_(+1/−1)_between_the_lowest_forms,_with_H⁻_alone_at_−1,_from_the_conduction_edge_eV": {"r²SCAN": 1.1, "HSE06": 0.98, "DD-PBE0": 0.56, "HISS": 0.64, "HSE06, relaxed": 0.94}, "that_level_with_the_lower_of_H⁻_and_a_hydroxyl_beside_two_trapped_electrons_eV": {"r²SCAN": 0.91, "HSE06": 0.72, "DD-PBE0": 0.33, "HISS": 0.51, "HSE06, relaxed": 0.64}, "methods_agree_on_that_one's_sign": true, "note_on_it": "In r²SCAN it rests on a shallow trap, whose electrons the band may take in a larger cell.", "diffusivity": {"100 °C": {"log10_of_D_in_cm²/s": {"r²SCAN": -21.6, "HSE06": -22.3, "DD-PBE0": -22.4, "HISS": -23.6, "HSE06, relaxed": -22.3}, "range_in_decades": 2.0, "log10_of_D_at_the_edge": "the same", "proton's_over_deuteron's_in_r²SCAN": 1.2}, "200 °C": {"log10_of_D_in_cm²/s": {"r²SCAN": -17.3, "HSE06": -17.8, "DD-PBE0": -17.9, "HISS": -18.9, "HSE06, relaxed": -17.8}, "range_in_decades": 1.6, "log10_of_D_at_the_edge": "the same", "proton's_over_deuteron's_in_r²SCAN": 1.2}, "300 °C": {"log10_of_D_in_cm²/s": {"r²SCAN": -14.5, "HSE06": -14.8, "DD-PBE0": -14.9, "HISS": -15.7, "HSE06, relaxed": -14.8}, "range_in_decades": 1.3, "log10_of_D_at_the_edge": "the same", "proton's_over_deuteron's_in_r²SCAN": 1.2}, "400 °C": {"log10_of_D_in_cm²/s": {"r²SCAN": -12.5, "HSE06": -12.8, "DD-PBE0": -12.8, "HISS": -13.5, "HSE06, relaxed": -12.7}, "range_in_decades": 1.1, "log10_of_D_at_the_edge": "the same", "proton's_over_deuteron's_in_r²SCAN": 1.2}}, "Arrhenius_fit_of_D": {"activation_energy_eV": {"r²SCAN": 1.52, "HSE06": 1.58, "DD-PBE0": 1.59, "HISS": 1.68, "HSE06, relaxed": 1.59}, "log10_of_D0_in_cm²/s": {"r²SCAN": -1.1, "HSE06": -0.9, "DD-PBE0": -0.9, "HISS": -1.0, "HSE06, relaxed": -0.9}}, "notes": ["The defect was undone at 62 minima of charge +1, and gains of up to 0.11 eV were added back at 18 of all 373.", "At 2 of these sites and saddles the modes failed, or didn't suit a minimum or a saddle, so the others' stand in."], "run_times": ["rough r²SCAN relaxations of a search, in our DFT code, 60 runs (168 atoms): 35 to 183 s each on 4 vCPUs (AMD EPYC, Intel Xeon).", "rough r²SCAN searches for saddles, from guesses or nudged elastic bands, with their descents, in our DFT code, 120 runs (169 atoms): 577 to 4,062 s each on 4 vCPUs (AMD EPYC).", "rough r²SCAN searches for saddles, from guesses or nudged elastic bands, with their descents, in our DFT code, 42 runs (169 atoms): 66 to 1,003 s each on 8 vCPUs (AMD EPYC, Intel Xeon).", "rough r²SCAN relaxations of a search, in our DFT code, 8 runs (168 atoms): 24 to 166 s each on 8 vCPUs (AMD EPYC, Intel Xeon).", "rough r²SCAN nudged elastic bands with twice the images, and their saddles and descents, in our DFT code (169 atoms): 831 s on 8 vCPUs (Intel Xeon).", "r²SCAN relaxation and single point, in our DFT code, 5 runs (169 atoms): 12 to 18 s each on one H200.", "single points in HSE06, DD-PBE0, HISS, with the search for lower states, in our DFT code, 16 runs (169 atoms): 38 to 73 s each on one H200.", "HSE06 relaxation and single point, in our DFT code, 5 runs (169 atoms): 21 to 30 s each on one H200.", "the whole cell's rough r²SCAN force constants, by finite differences, in our DFT code, 16 runs (169 atoms): 129 to 164 s each on one H200.", "r²SCAN saddle search and single point, in our DFT code, 11 runs (169 atoms): 13 to 20 s each on one H200.", "HSE06 saddle search and single point, in our DFT code, 11 runs (169 atoms): 27 to 67 s each on one H200.", "the molecule H₂ in each method, in our DFT code (2 atoms): 52 s on one H200.", "r²SCAN saddle search and single point, in our DFT code, 3 runs (169 atoms): 201 to 352 s each on 8 vCPUs (AMD EPYC, Intel Xeon).", "single points in HSE06, DD-PBE0, HISS, with the search for lower states, in our DFT code, 3 runs (169 atoms): 39 to 53 s each on one H100.", "HSE06 saddle search and single point, in our DFT code, 3 runs (169 atoms): 36 to 44 s each on one H100.", "the whole cell's rough r²SCAN force constants, by finite differences, in our DFT code, 3 runs (169 atoms): 141 to 189 s each on one H100."]}